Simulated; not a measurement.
{"formula": "TcCl3", "space_group": "C2/m", "property": "phonon spectrum", "method": {"name": "harmonic phonons by finite displacements in r²SCAN+rVV10", "program": "The DFT code for the forces and phonopy 4.13 for the interpolation, with our own scripts for the force constants and sums", "known_error": "In our tests of r²SCAN on magnetic insulators, mostly with a U, the highest optical frequency at Γ, without any longitudinal shift, was typically 1% from the measured one and at worst 35% (17 crystals), and the entropy, which lacks the spins' part, up to 22% too low (4)."}, "notes": ["The force constants are from frozen waves at 6 distinct wavevectors, on a superlattice that is at least 11 Å across. The softest waves were calculated again with more k-points.", "The band gap in r²SCAN+rVV10 is too small for Born charges, so the LO–TO splitting is left out near Γ, and the top of each band of modes may be too low. So may the highest frequency, and any gap between the bands may be too wide or not be real.", "The sums over the modes are given whether or not the crystal survives to each temperature, and leave out anharmonicity, thermal expansion and the spins' part.", "An instability between the calculated wavevectors could be missed, as could a weak one to a uniform strain.", "The Debye temperature is that of a Debye spectrum with the same mean frequency, and can lie far from the usual one, which rests on the sound waves.", "The dispersion's lines are in the reciprocal axes of the conventional cell, and run from Γ up to the wave that doubles the primitive cell. A point with * is interpolated, which is least sure for the lowest branches, and can make a real mode imaginary. Without the LO–TO splitting, its longitudinal modes may be too low at ζ = 0, and any interpolated point is less sure.", "Wavevectors q are in the reciprocal axes of the conventional cell. After ≡ comes the shortest equivalent one.", "The remaining notes are on the crystal's structure and ground state.", "A real form can lie above another if it is made at high pressure or temperature. DFT can also misrank two forms, as r²SCAN puts rutile above anatase, and hcp Co above bcc.", "Without a U, the gap in r²SCAN+rVV10 of a compound with moments on an open d shell can be several times too narrow.", "r²SCAN+rVV10 can choose the wrong magnetic order, or give one to a crystal that really has none."], "caution": "Some of these results are doubtful; see the notes after them.", "values": {"has_imaginary_modes": false, "highest_frequency_cm-1": 391, "optical_frequencies_at_gamma_cm-1": [109, 118, 150, 163, 168, 170, 181, 192, 222, 244, 261, 262, 264, 266, 277, 291, 308, 308, 346, 372, 379], "frequencies_at_zone_boundary_cm-1": {"q = (0, 0, 1/2)": [21, 27, 55, 111, 121, 154, 165, 166, 166, 183, 188, 223, 244, 257, 264, 265, 267, 278, 289, 305, 308, 347, 367, 391], "q = (1, 0, 0) ≡ (0, 1, 0)": [58, 88, 88, 100, 121, 123, 125, 163, 180, 185, 200, 203, 210, 238, 250, 270, 279, 290, 292, 307, 314, 347, 380, 380], "q = (1, 0, 1/2) ≡ (0, 1, 1/2)": [62, 87, 91, 118, 120, 126, 128, 159, 180, 186, 197, 198, 213, 242, 249, 274, 278, 287, 299, 307, 312, 348, 372, 386], "q = (1/2, 1/2, 0)": [62, 80, 84, 113, 120, 134, 141, 162, 166, 177, 192, 211, 233, 263, 264, 272, 275, 296, 301, 303, 305, 350, 370, 386], "q = (1/2, 1/2, 1/2)": [64, 79, 85, 110, 120, 134, 139, 161, 165, 175, 191, 214, 228, 260, 262, 272, 276, 298, 302, 305, 307, 349, 375, 382]}, "dispersion_cm-1": {"(ζ, 0, 0)": {"ζ = 0": [0, 0, 0, 109, 118, 150, 163, 168, 170, 181, 192, 222, 244, 261, 262, 264, 266, 277, 291, 308, 308, 346, 372, 379], "ζ = 1/4*": [20, 50, 60, 98, 123, 150, 157, 165, 169, 181, 192, 215, 233, 260, 265, 271, 277, 281, 297, 306, 308, 348, 369, 383], "ζ = 1/2*": [56, 77, 94, 101, 129, 137, 149, 155, 162, 186, 190, 206, 227, 252, 263, 280, 285, 288, 298, 308, 308, 349, 370, 387], "ζ = 3/4*": [65, 82, 100, 112, 118, 119, 136, 157, 181, 186, 189, 202, 225, 230, 261, 276, 282, 289, 296, 307, 311, 349, 374, 386], "ζ = 1": [58, 88, 88, 100, 121, 123, 125, 163, 180, 185, 200, 203, 210, 238, 250, 270, 279, 290, 292, 307, 314, 347, 380, 380]}, "(0, ζ, 0)": {"ζ = 0": [0, 0, 0, 109, 118, 150, 163, 168, 170, 181, 192, 222, 244, 261, 262, 264, 266, 277, 291, 308, 308, 346, 372, 379], "ζ = 1/4*": [16, 29, 51, 113, 118, 139, 154, 161, 179, 188, 191, 213, 242, 257, 259, 266, 272, 279, 293, 305, 309, 347, 373, 379], "ζ = 1/2*": [36, 52, 97, 118, 119, 122, 136, 153, 181, 190, 196, 202, 231, 251, 254, 269, 269, 294, 295, 301, 308, 347, 376, 380], "ζ = 3/4*": [53, 69, 108, 109, 119, 124, 124, 152, 182, 184, 200, 201, 216, 242, 252, 270, 275, 293, 293, 307, 311, 348, 379, 380], "ζ = 1": [58, 88, 88, 100, 121, 123, 125, 163, 180, 185, 200, 203, 210, 238, 250, 270, 279, 290, 292, 307, 314, 347, 380, 380]}, "(0, 0, ζ)": {"ζ = 0": [0, 0, 0, 109, 118, 150, 163, 168, 170, 181, 192, 222, 244, 261, 262, 264, 266, 277, 291, 308, 308, 346, 372, 379], "ζ = 1/8*": [8, 10, 21, 109, 119, 150, 163, 168, 170, 181, 191, 222, 244, 261, 263, 263, 266, 277, 291, 308, 308, 346, 371, 382], "ζ = 1/4*": [14, 19, 38, 110, 120, 152, 163, 168, 168, 182, 190, 223, 244, 260, 263, 264, 266, 278, 290, 307, 308, 347, 369, 386], "ζ = 3/8*": [19, 25, 51, 111, 121, 153, 164, 166, 167, 183, 188, 223, 244, 258, 264, 265, 266, 278, 289, 306, 308, 347, 368, 389], "ζ = 1/2": [21, 27, 55, 111, 121, 154, 165, 166, 166, 183, 188, 223, 244, 257, 264, 265, 267, 278, 289, 305, 308, 347, 367, 391]}}, "density_of_states": {"bin_width_cm-1": 20, "percent_of_modes": [0, 1, 3, 4, 4, 7, 7, 6, 6, 8, 4, 4, 4, 11, 8, 9, 0, 4, 4, 4]}, "mean_frequency_cm-1": 217, "mean_frequency_by_element_cm-1": {"Tc": 207, "Cl": 221}, "debye_temperature_of_the_mean_frequency_K": 417, "widest_gap_cm-1": 32, "branch_groups": [{"branches": 21, "range_cm-1": [0, 314], "kinetic_energy_percent": {"Cl": 76, "Tc": 24}}, {"branches": 1, "range_cm-1": [346, 350], "kinetic_energy_percent": {"Cl": 56, "Tc": 44}}, {"branches": 2, "range_cm-1": [367, 391], "kinetic_energy_percent": {"Cl": 78, "Tc": 22}}], "zero_point_energy_meV_per_atom": 40.4, "vibrational_free_energy_meV_per_atom": {"50 K": 40, "100 K": 37, "200 K": 23, "298 K": -2, "600 K": -119, "1000 K": -332}, "vibrational_entropy_J_per_K_mol_atoms": {"50 K": 2.5, "100 K": 8.2, "200 K": 19.7, "298 K": 28.2, "600 K": 44.7, "1000 K": 57.2}, "isochoric_heat_capacity_J_per_K_mol_atoms": {"50 K": 4.8, "100 K": 12.4, "200 K": 20.0, "298 K": 22.5, "600 K": 24.3, "1000 K": 24.7}, "isochoric_specific_heat_at_298_K_J_per_g_K": 0.44, "mean_on_site_force_constant_N_per_m": {"Tc": 310, "Cl": 119}, "rms_displacement_along_one_axis_at_298_K_Å": {"Tc": 0.095, "Cl": 0.116}, "rms_displacement_along_one_axis_at_0_K_Å": {"Tc": 0.036, "Cl": 0.053}, "rms_displacement_by_axis_at_298_K_Å": {"Tc": {"a": 0.088, "b": 0.07, "c": 0.119}, "Cl": {"a": 0.113, "b": 0.096, "c": 0.135}}}, "structure": {"cell": {"a": 6.027, "b": 9.573, "c": 6.208, "beta": 107.9}, "sites": [["Tc", "4g", 0, 0.1408, 0], ["Cl", "4i", 0.249, 0, 0.2695], ["Cl", "8j", 0.2349, 0.3306, 0.2201]], "relaxed_in": "r²SCAN+rVV10", "starting_structure": "a measured one from the Crystallography Open Database"}, "ground_state": {"method": "r²SCAN+rVV10", "program": "dft", "energy_above_hull_meV_per_atom": 18, "magnetic_order": "antiferromagnetic", "kind_of_order_is_decided_in_this_method": false}, "notes_on_the_results": {"notes": ["With so small a gap the electrons are smeared by 0.15 eV, as a metal's are, which can put some of them across it.", "The zone's boundary is listed only where a wave doubles the cell. The softest mode there has 52% of its kinetic energy on Cl and 48% on Tc, and moves the atoms mostly along a.", "The displacements are rough, since they rest on long waves that slide layers, chains or molecules past one another.", "The forces are those of its calculated antiferromagnetic order at 0 K.", "The remaining notes are on the crystal's structure and ground state.", "The crystal lies 18 meV per atom above another structure of this formula, a measured one (COD 4103494) in space group R-3m.", "The magnetic order is undecided, since the lowest states are too close to rank with confidence."]}, "run_times": {"this_property": ["r²SCAN+rVV10 single point, 68 runs (spin-polarised): from 45 s (16 atoms, 336 k-points) to 11 min (32 atoms, 168 k-points) on 16 vCPUs, summing to 4.9 h.", "phonopy, phonon spectrum and thermal properties from given force constants (8 atoms): 2 s on 4 vCPUs (Intel Xeon).", "phonopy, phonon density of states from given force constants (8 atoms): 1 s on 4 vCPUs (Intel Xeon).", "phonopy, phonon dispersion from given force constants (8 atoms): 2 s on 4 vCPUs (Intel Xeon).", "Together these used 79 vCPU-hours."]}}